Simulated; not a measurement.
{"formula": "TiCu8Zn2", "space_group": "C2/m", "property": "relaxed structure and formation energy", "method": {"name": "r²SCAN", "program": "dft", "known_error": "On alloys and other crystals with few anions or none in our tests, it missed measured formation enthalpies by 0.05 eV per atom and volumes by 1.5% on average. Its competing phases and elements may have used any of our builds. Put on one zero, their energies agreed within 0.13 meV per atom in nine of ten, but about one magnetic run in fifty ended in another state."}, "notes": ["A learned potential took the relaxation's first steps, and DFT finished it. No distortion of lower symmetry was looked for, except any that an order of spins or orbitals brings, so the crystal may be unstable against one.", "The hull is built from a list of measured and predicted phases of these elements, in the same method. Most of those were relaxed by a learned potential and then loosely by DFT, which in a few left the potential's cell as it was.", "In our tests the cohesive energies of 22 transition metals missed by 0.4 eV per atom on average, and a compound carries its elements' errors in proportion.", "The states at the Fermi level are averaged over about 0.1 eV.", "A label such as Cu1 counts that element's sites, in the structure's order.", "The formation energy is relative to ω-Ti (lower in r²SCAN than its usual form), fcc Cu and hcp Zn.", "Our list of phases has no other structure of this formula, so none was compared."], "values": {"formation_energy_eV_per_atom": -0.062, "energy_above_hull_meV_per_atom": 35, "cohesive_energy_eV_per_atom": 3.59, "band_gap_eV": 0.0, "states_at_fermi_level_per_eV_per_atom": 0.38, "unenhanced_sommerfeld_coefficient_mJ_per_K2_per_mol_of_atoms": 0.9, "density_g_per_cm3": 8.48, "volume_Å3_per_atom": 12.24, "magnetic_order": "none", "dimensions_of_bonding": 3, "is_polar": false, "nearest_neighbours_Å": {"Cu–Zn": 2.54, "Cu–Cu": 2.55, "Ti–Cu": 2.58}, "neighbours": {"Ti": "12 Cu (6 at 2.58, 4 at 2.61 and 2 at 2.64 Å) [cuboctahedron]", "Cu1": "8 Cu at 2.55 to 2.60 Å, 3 Zn (2 at 2.57 and 1 at 2.61 Å) and 1 Ti at 2.64 Å [cuboctahedron]", "Cu2": "3 Zn (1 at 2.54 and 2 at 2.57 Å), 8 Cu at 2.56 to 2.63 Å and 1 Ti at 2.58 Å [cuboctahedron]", "Cu3": "3 Zn (2 at 2.54 and 1 at 2.61 Å), 7 Cu at 2.57 to 2.66 Å and 2 Ti at 2.58 Å [cuboctahedron]", "Cu4": "1 Zn at 2.55 Å, 9 Cu (5 at 2.57, 3 at 2.58 and 1 at 2.66 Å) and 2 Ti at 2.61 Å [cuboctahedron]", "Zn": "10 Cu at 2.54 to 2.61 Å and 2 Zn at 2.68 Å [cuboctahedron]"}, "shortest_distances_of_other_pairs_Å": {"Ti–Zn": 3.58, "Ti–Ti": 3.65}, "lowest_mixture_of_other_formulas": [{"formula": "Cu3Zn", "space_group": "Pm-3m", "share_of_atoms": 0.364, "formation_energy_eV_per_atom": -0.076, "structure_is_by_analogy": true}, {"formula": "TiCu2Zn", "space_group": "Fm-3m", "share_of_atoms": 0.364, "formation_energy_eV_per_atom": -0.19, "structure_is_from": "the Materials Project"}, {"formula": "Cu", "share_of_atoms": 0.273}], "energy_above_that_mixture_meV_per_atom": 35}, "structure": {"cell": {"a": 13.06, "b": 3.652, "c": 5.877, "beta": 106.19}, "sites": [["Ti", "2a", 0, 0, 0], ["Cu", "4i", 0.0914, 0, 0.4609], ["Cu", "4i", 0.1823, 0, 0.9101], ["Cu", "4i", 0.3629, 0, 0.8099], ["Cu", "4i", 0.4544, 0, 0.2748], ["Zn", "4i", 0.2723, 0, 0.3534]], "relaxed_in": "r²SCAN", "before_relaxation": {"source": "a calculated one from the Alexandria database", "space_group": "C2/m", "cell": {"a": 13.15, "b": 3.751, "c": 5.919, "beta": 106.46}, "sites": [["Ti", "2a", 0, 0, 0], ["Cu", "4i", 0.0913, 0, 0.4608], ["Cu", "4i", 0.1824, 0, 0.9099], ["Cu", "4i", 0.3637, 0, 0.8118], ["Cu", "4i", 0.4546, 0, 0.2734], ["Zn", "4i", 0.2721, 0, 0.3539]]}}, "notes_on_the_results": {"notes": ["No lower state came from starting with parallel or opposed spins."]}, "run_times": {"relaxation_and_ground_state": ["The learned potential PET-MAD, first guess at the structure, which DFT may not use (11 atoms): 15 s on 4 vCPUs (AMD EPYC).", "r²SCAN single point, 5 runs (11 atoms): from 23 s (288 k-points, light settings) to 28 s (72 k-points, spin-polarised) on 4 vCPUs (Intel Xeon), summing to 2.1 min.", "r²SCAN single point, 8 runs: from 7 s (11 atoms, 240 k-points, spin-polarised, light settings) to 68 s (22 atoms, 144 k-points, spin-polarised, light settings) on 16 vCPUs, summing to 2.6 min.", "r²SCAN relaxation (11 atoms, 336 k-points, 6 steps): 11 s on 16 vCPUs (AMD EPYC).", "r²SCAN single point with band energies (11 atoms, 405 k-points, bands at 463 k-points): 13 s on 16 vCPUs (AMD EPYC).", "Together these used 58 vCPU-minutes."]}}